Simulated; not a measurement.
{"formula": "AgMg3(CO3)4", "space_group": "C2", "property": "refractive index and optical absorption", "method": {"name": "r²SCAN by independent particles, moved to HSE06's gap, without excitons, local fields, phonons or spin–orbit coupling", "program": "dft", "known_error": "We have no test on magnets, and in our tests on 54 other crystals with direct gaps over 1.2 eV, it missed the refractive index measured below the gap by 3% on average."}, "notes": ["The onsets share the error of HSE06's gap. We have no test on such magnets, and in our tests on 44 magnetic insulators of 3d metals HSE06 missed the measured gap by 0.7 eV on average.", "The remaining notes are on the crystal's structure and ground state.", "r²SCAN can choose the wrong magnetic order, or give one to a crystal that really has none."], "caution": "Some of these results are doubtful; see the notes after them.", "values": {"refractive_index_at_long_wavelengths": 2.03, "electronic_permittivity": 4.14, "refractive_index_at_589_nm": 1.37, "refractive_index_at_589_nm_by_polarisation": {"along a": 0.74, "perpendicular to the ab plane": 1.54, "along b": 1.69}, "birefringence_at_long_wavelengths": 0.582, "birefringence_at_589_nm": 0.947, "abbe_number": null, "onset_of_direct_absorption_at_1_per_μm_eV": 1.49, "onset_above_band_gap_eV": 0.0, "onset_of_direct_absorption_at_10_per_μm_eV": 1.5, "direct_absorption_at_589_nm_per_μm": 9.1, "efficiency_of_an_ideal_solar_cell_0.5_μm_thick_by_direct_absorption_percent": 32.2}, "structure": {"cell": {"a": 7.504, "b": 9.54, "c": 6.069, "beta": 111.6}, "sites": [["Ag", "2a", 0, 0, 0], ["Mg", "2a", 0, 0.4223, 0], ["Mg", "4c", 0.227, 0.7393, 0.5423], ["C", "2b", 0, 0.0073, 0.5], ["C", "2b", 0, 0.4666, 0.5], ["C", "4c", 0.229, 0.697, 0.0447], ["O", "2b", 0, 0.6012, 0.5], ["O", "2b", 0, 0.8742, 0.5], ["O", "4c", 0.0676, 0.3993, 0.3648], ["O", "4c", 0.0816, 0.0755, 0.3805], ["O", "4c", 0.1783, 0.7609, 0.194], ["O", "4c", 0.2044, 0.2629, 0.0923], ["O", "4c", 0.2171, 0.561, 0.0286]], "relaxed_in": "r²SCAN", "starting_structure": "a calculated one from the Alexandria database"}, "ground_state": {"method": "r²SCAN", "program": "dft", "energy_above_hull_meV_per_atom": 22, "magnetic_order": "antiferromagnetic", "kind_of_order_is_decided_in_this_method": false}, "notes_on_the_results": {"notes": ["Every transition is moved up by 0.94 eV, which makes the least direct gap 1.49 eV, as in HSE06. That is also its band gap.", "The transition across r²SCAN's least direct gap is weak: its Kane energy 2|p|²/m is 0.12 eV, as a mean over polarisations. No transition at that point up to 3.0 eV higher has a mean Kane energy of 1 eV. But absorption is strong just above that gap, so the transition across the least direct gap doesn't describe the edge.", "The polarisations' onsets lie close together: their spread, from where one reaches 1 per μm to where all do, is 0.05 eV.", "Up to 8 eV, the mean ε₂, smoothed, has peaks of 6.0 at 1.6 eV, 1.5 at 2.4 eV and 0.81 at 4.4 eV.", "Light of 589 nm lies above the direct gap, so the index there is the real part of a complex one, which we haven't tested and which can change fast with the wavelength. The mean index rises by 0.0215 from 656 to 486 nm, for an Abbe number of 17.2, which doesn't count, since the crystal absorbs at or near those wavelengths.", "Sunlight (AM1.5G) offers 29.4 mA/cm² above the band gap of 1.49 eV, of which a film 500 nm thick on a mirror, with no reflection at its front, absorbs 29.3. With only the radiative loss of a perfect absorber with that gap, a film's efficiency would be 32.2%. That is as uncertain as the absorption near the edge.", "The shift exceeds the gap that it corrects, so the strength of the absorption near the edge is uncertain. Where that absorption is strong, the index is uncertain too, even at long wavelengths. In a magnet one shift for all transitions is crude, and those within an ion's own shell, which colour many such crystals, are missing. Local fields, which are strong in a molecule or a molecular ion, would lower the index most along its bonds, and can halve the birefringence, though they hardly changed a carbonate's.", "The remaining notes are on the crystal's structure and ground state.", "The crystal's relaxation began in space group R32 with 20 atoms in the primitive cell, and didn't keep that symmetry.", "The magnetic order is undecided, since the states that were compared may fill their orbitals differently.", "Against the structure on which the magnetic orders were first compared, the lowest one's relaxation shifts atoms by up to 0.26 Å.", "Without a U, the gap in r²SCAN of a compound with moments on an open d shell can be several times too narrow."]}, "run_times": {"this_property": ["HSE06 single point with band energies (40 atoms, 24 k-points, bands at 6 k-points, spin-polarised): 3.1 min on 16 vCPUs (AMD EPYC).", "r²SCAN single point with independent-particle optics, 2 runs (40 atoms, 108 k-points, spin-polarised): 3.0 min (1 k-point for the optics, 49 empty bands) and 56 min (98 empty bands) on 16 vCPUs (AMD EPYC).", "Together these used 17 vCPU-hours."]}}